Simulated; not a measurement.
{"formula": "NbTcO4", "space_group": "I4_1md", "property": "magnetic ground state among collinear orders", "method": {"name": "r²SCAN", "program": "dft", "known_error": "On insulators without a U in our tests, it told rightly whether a magnet has a net moment or is an antiferromagnet in 124 of 135, missed measured ordered moments by 0.4 μB on average, and gave an order to 9 of 22 that really have none. Its competing phases and elements may have used any of our builds. Put on one zero, their energies agreed within 0.13 meV per atom in nine of ten, but about one magnetic run in fifty ended in another state."}, "notes": ["The moments are spins alone, and a site's is that within a sphere whose radius is about 0.4 of its atom's shortest bond. That holds only a third to three quarters of a 4d or 5d ion's spin."], "caution": "Some of these results are doubtful; see the notes after them.", "structure": {"cell": {"a": 6.864, "c": 5.757}, "sites": [["Nb", "4a", 0, 0, 0], ["Tc", "4a", 0, 0, 0.466], ["O", "8b", 0, 0.285, 0.4746], ["O", "8b", 0, 0.2972, 0.9822]], "relaxed_in": "r²SCAN", "starting_structure": "a calculated one from the Alexandria database"}, "values": {"magnetic_order": "antiferromagnetic", "kind_of_order_is_decided_in_this_method": true, "net_moment_μB_per_formula_unit": 0.0, "site_moments_μB": {"Nb": [0.1, -0.1], "Tc": [1.03, -1.03]}, "list_of_orders_from_another_structure_or_filling": [{"order": "the ground state's order (spins opposed in all of the Tc–Tc pairs at 3.72 Å and none at 6.87 Å)", "energy_meV_per_magnetic_atom": -236}, {"order": "spins opposed in 3/4 of the Tc–Tc pairs at 3.72 Å and half at 6.87 Å", "energy_meV_per_magnetic_atom": -184}, {"order": "spins opposed in half of the Tc–Tc pairs at 3.72 Å and none at 6.87 Å", "energy_meV_per_magnetic_atom": -123}, {"order": "spins opposed in 1/4 of the Tc–Tc pairs at 3.72 Å and half at 6.87 Å", "energy_meV_per_magnetic_atom": -61}, {"order": "parallel spins (0.2 μB on Tc)", "energy_meV_per_magnetic_atom": 0}]}, "ground_state": {"method": "r²SCAN", "program": "dft", "energy_above_hull_meV_per_atom": 8}, "notes_on_the_results": {"notes": ["By their coarse meshes of k-points, the list's energies can be several meV off.", "The runs in the list of orders had another structure, spin state or filling of the orbitals than the ground state, so their energies don't measure the coupling of its spins.", "Spins are opposed in all of the Tc–Tc pairs at 3.72 Å. The spins form alternating (110) layers, 2.4 Å apart.", "This is the lowest state found from 14 collinear starts. The list's distances and energies, per Tc, are from rougher runs with fewer k-points, on the structure to which parallel spins first relaxed. With the two compared states relaxed and with the full k-points, this state lies 205 meV per Tc below parallel spins. The list leaves out further states, from −56 up. In the list, the states at −123 and 0 are metals.", "Parallel spins gain 51 meV per Tc when they are relaxed from the opposed order's symmetrised structure, with the net moment held at 4 μB in the primitive cell, instead of the 0.6 that they had reached freely. That shifts atoms by up to 0.05 Å, and the gain includes any tilts or other moves that come with it. The comparison of the orders is with that state.", "Without a U, the gap in r²SCAN of a compound with moments on an open d shell can be several times too narrow."]}}